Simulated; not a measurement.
{"formula": "NaAlVF6", "space_group": "P-31c", "property": "refractive index and optical absorption", "method": {"name": "r²SCAN+U by independent particles, moved to HSE06's gap, without excitons, local fields, phonons or spin–orbit coupling", "program": "dft", "known_error": "We have no test on magnets, and in our tests on 54 other crystals with direct gaps over 1.2 eV, it missed the refractive index measured below the gap by 3% on average."}, "notes": ["In a magnet one shift for all transitions is crude, and those within an ion's own shell, which colour many such crystals, are missing.", "The onsets share the error of HSE06's gap. In our tests on 44 magnetic insulators of 3d metals, HSE06 missed the measured gap, mostly an edge of absorption, by 0.7 eV on average, and was usually too wide.", "The remaining notes are on the crystal's structure and ground state.", "In our tests on five chlorides and bromides, the gap in r²SCAN with a U was up to 1.5 eV too narrow. We have tested no fluoride, whose gap may be several eV too narrow.", "r²SCAN+U can choose the wrong magnetic order, or give one to a crystal that really has none."], "caution": "Some of these results are doubtful; see the notes after them.", "structure": {"cell": {"a": 5.201, "c": 9.402}, "sites": [["Na", "2b", 0, 0, 0], ["Al", "2c", "1/3", "2/3", 0.25], ["V", "2d", "2/3", "1/3", 0.25], ["F", "12i", 0.0393, 0.3811, 0.1426]], "relaxed_in": "r²SCAN+U (U = 1 eV on V)", "starting_structure": "a calculated one from the Alexandria database"}, "values": {"refractive_index_at_long_wavelengths": 1.41, "electronic_permittivity": 1.99, "refractive_index_at_589_nm": 1.42, "refractive_index_at_589_nm_by_polarisation": {"across c": 1.42, "along c": 1.41}, "birefringence_at_long_wavelengths": 0.014, "birefringence_at_589_nm": 0.014, "abbe_number": 93, "onset_of_direct_absorption_at_1_per_μm_eV": 5.99, "onset_above_band_gap_eV": 1.68, "onset_of_direct_absorption_at_10_per_μm_eV": 9.83, "direct_absorption_at_589_nm_per_μm": 0, "efficiency_of_an_ideal_solar_cell_0.5_μm_thick_by_direct_absorption_percent": 0.0}, "ground_state": {"method": "r²SCAN+U", "program": "dft", "energy_above_hull_meV_per_atom": 16, "magnetic_order": "antiferromagnetic", "kind_of_order_is_decided_in_this_method": false}, "notes_on_the_results": {"notes": ["Every transition is moved up by 0.94 eV, which makes the least direct gap 4.34 eV, as in HSE06. The band gap in HSE06 is 4.31 eV, and without phonons nothing is absorbed between the two.", "The transition across r²SCAN+U's least direct gap is forbidden or nearly so: its Kane energy 2|p|²/m is under 0.01 eV. No transition at that point up to 3.0 eV higher has a mean Kane energy of 1 eV.", "Direct absorption that is under 1 per μm, but can still matter in a thick piece, begins at the least direct gap of 4.34 eV.", "Some polarisation reaches 1 per μm at 5.11 eV, but from 5.14 to 5.98 eV none does, and only at 6.03 eV do they all. By axis, it is first reached at 5.99 eV across c and 5.11 eV along c. In between, the strongest absorption falls back to 0.20 per μm, at 5.27 eV.", "Up to 11 eV, the mean ε₂, smoothed by 0.1 eV, has a peak of 1.6 at 10.7 eV.", "A weaker band lies below the main absorption, and the onset at 1 per μm may be either's.", "The remaining notes are on the crystal's structure and ground state.", "The magnetic order is undecided, since the lowest states are too close to rank with confidence.", "The gap depends on the order: in r²SCAN+U and on the same k-points, another state, with a net moment of 3.0 μB per formula unit, has a gap that is 0.14 eV narrower."]}, "run_times": {"this_property": ["HSE06 single point with band energies (36 atoms, 12 k-points, bands at 7 k-points, spin-polarised): 3.4 min on 16 vCPUs (Intel Xeon).", "r²SCAN+U single point with independent-particle optics (36 atoms, 96 k-points, 253 bands, k·p interpolation between the k-points, spin-polarised): 99 s on 16 vCPUs (AMD EPYC).", "r²SCAN+U single point with independent-particle optics (36 atoms, 96 k-points, 1 k-point for the optics, 74 empty bands, spin-polarised): 68 s on 16 vCPUs (Intel Xeon).", "Together these used 98 vCPU-minutes."]}}